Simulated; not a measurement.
{"formula": "MgNiO2", "space_group": "R-3m", "property": "phonon spectrum", "method": {"name": "harmonic phonons by finite displacements in r²SCAN+U", "program": "The DFT code for the forces and phonopy 4.13 for the interpolation, with our own scripts for the force constants and sums", "known_error": "In our tests of r²SCAN on magnetic insulators, mostly with a U, the highest optical frequency at Γ, without any longitudinal shift, was typically 1% from the measured one and at worst 35% (17 crystals), and the entropy, which lacks the spins' part, up to 22% too low (4)."}, "notes": ["The force constants are from frozen waves at 8 distinct wavevectors, on a superlattice that is at least 11 Å across.", "The LO–TO splitting is from Born charges and ε∞ found by perturbation theory with PBEsol+U, on the crystal as relaxed in PBEsol+U, with a U of 6.2 eV on Ni, so the longitudinal modes and the highest frequency are less sure than the rest.", "The optical frequencies at Γ are without the shift of the longitudinal modes.", "The sums over the modes are given whether or not the crystal survives to each temperature, and leave out anharmonicity, thermal expansion and the spins' part.", "An instability between the calculated wavevectors could be missed, as could a weak one to a uniform strain.", "The Debye temperature is that of a Debye spectrum with the same mean frequency, and can lie far from the usual one, which rests on the sound waves.", "The dispersion's lines are in the reciprocal axes of the conventional cell, and run from Γ up to the wave that doubles the primitive cell. A point with * is interpolated, which is least sure for the lowest branches, and can make a real mode imaginary. At ζ = 0 the longitudinal modes have their shift for that direction.", "Wavevectors q are in the reciprocal axes of the conventional cell.", "The remaining notes are on the crystal's structure and ground state.", "In our tests on oxides of divalent Mn or Ni, the gap in r²SCAN with a U was mostly too narrow, by up to 1.8 eV.", "r²SCAN+U can choose the wrong magnetic order, or give one to a crystal that really has none."], "values": {"has_imaginary_modes": false, "highest_frequency_cm-1": 664, "optical_frequencies_at_gamma_cm-1": [241, 241, 368, 368, 369, 405, 405, 433, 569], "highest_longitudinal_frequency_at_gamma_cm-1": 650, "frequencies_at_zone_boundary_cm-1": {"q = (0, 0, 3/2)": [138, 138, 181, 181, 226, 316, 387, 387, 397, 397, 587, 664], "q = (1/2, 0, 1/2)": [196, 223, 274, 286, 306, 404, 418, 424, 443, 446, 523, 554], "q = (0, 1/2, 1)": [197, 206, 231, 281, 335, 358, 362, 439, 452, 467, 521, 572]}, "dispersion_cm-1": {"(ζ, 0, 0)": {"ζ = 0": [0, 0, 0, 241, 242, 368, 368, 369, 405, 433, 569, 639], "ζ = 3/8*": [182, 201, 265, 266, 319, 383, 395, 407, 428, 490, 495, 592], "ζ = 3/4": [160, 161, 221, 250, 322, 354, 375, 416, 425, 446, 555, 570], "ζ = 9/8*": [127, 134, 192, 210, 246, 344, 385, 392, 403, 418, 578, 632], "ζ = 3/2": [197, 206, 231, 281, 335, 358, 362, 439, 452, 467, 521, 572]}, "(ζ, ζ, 0)": {"ζ = 0": [0, 0, 0, 241, 242, 368, 368, 369, 405, 433, 569, 639], "ζ = 1/6*": [164, 169, 231, 274, 340, 341, 374, 419, 423, 458, 519, 609], "ζ = 1/4": [211, 219, 259, 307, 329, 371, 404, 445, 456, 479, 481, 561], "ζ = 1/3*": [216, 239, 249, 307, 389, 394, 398, 410, 458, 480, 499, 537], "ζ = 1/2": [197, 206, 231, 281, 335, 358, 362, 439, 452, 467, 521, 572]}, "(0, 0, ζ)": {"ζ = 0": [0, 0, 0, 241, 241, 368, 368, 405, 405, 407, 569, 650], "ζ = 3/8*": [42, 42, 70, 235, 235, 371, 371, 397, 404, 404, 573, 652], "ζ = 3/4*": [82, 82, 137, 218, 218, 371, 377, 377, 402, 402, 581, 656], "ζ = 9/8*": [118, 118, 195, 196, 196, 337, 384, 384, 399, 399, 586, 661], "ζ = 3/2": [138, 138, 181, 181, 226, 316, 387, 387, 397, 397, 587, 664]}}, "density_of_states": {"bin_width_cm-1": 40, "percent_of_modes": [0, 0, 1, 3, 7, 12, 7, 5, 8, 13, 17, 9, 4, 6, 5, 2, 0]}, "mean_frequency_cm-1": 364, "mean_frequency_by_element_cm-1": {"Mg": 346, "Ni": 231, "O": 438}, "debye_temperature_of_the_mean_frequency_K": 697, "widest_gap_cm-1": 0, "zero_point_energy_meV_per_atom": 67.6, "vibrational_free_energy_meV_per_atom": {"50 K": 68, "100 K": 67, "200 K": 61, "298 K": 48, "600 K": -27, "1000 K": -183}, "vibrational_entropy_J_per_K_mol_atoms": {"50 K": 0.3, "100 K": 2.2, "200 K": 9.1, "298 K": 15.9, "600 K": 31.0, "1000 K": 43.2}, "isochoric_heat_capacity_J_per_K_mol_atoms": {"50 K": 1.0, "100 K": 5.5, "200 K": 14.6, "298 K": 19.2, "600 K": 23.3, "1000 K": 24.3}, "isochoric_specific_heat_at_298_K_J_per_g_K": 0.667, "mean_on_site_force_constant_N_per_m": {"Mg": 185, "Ni": 206, "O": 190}, "rms_displacement_along_one_axis_at_298_K_Å": {"Mg": 0.064, "Ni": 0.059, "O": 0.064}, "rms_displacement_along_one_axis_at_0_K_Å": {"Mg": 0.047, "Ni": 0.037, "O": 0.051}, "rms_displacement_by_axis_at_298_K_Å": {"Mg": {"c": 0.066, "perpendicular to c": 0.063}, "Ni": {"c": 0.059, "perpendicular to c": 0.059}, "O": {"c": 0.065, "perpendicular to c": 0.064}}}, "structure": {"cell": {"a": 2.976, "c": 14.412}, "sites": [["Mg", "3a", 0, 0, 0], ["Ni", "3b", 0, 0, 0.5], ["O", "6c", 0, 0, 0.251]], "relaxed_in": "r²SCAN+U (U = 2.4 eV on Ni)", "starting_structure": "a calculated one from the Open Quantum Materials Database"}, "ground_state": {"method": "r²SCAN+U", "program": "dft", "energy_above_hull_meV_per_atom": 10, "magnetic_order": "antiferromagnetic"}, "notes_on_the_results": {"notes": ["The zone's boundary is listed only where a wave doubles the cell. The softest mode there has 87% of its kinetic energy on Ni and 13% on O, and moves the atoms mostly perpendicular to c. Ni moves furthest.", "The spectrum has no gap wider than 6 cm⁻¹.", "The forces are those of its calculated antiferromagnetic order at 0 K."]}, "run_times": {"this_property": ["r²SCAN+U single point, 19 runs (spin-polarised): from 10 s (8 atoms, 128 k-points) to 23 s (16 atoms, 64 k-points) on 4 vCPUs (AMD EPYC), summing to 5.8 min.", "r²SCAN+U single point, 16 runs (32 atoms, 32 k-points, spin-polarised): 18 to 30 s each on 16 vCPUs (AMD EPYC), summing to 5.8 min.", "PBEsol+U single point, 2 runs (8 atoms, spin-polarised): 7 s (128 k-points) and 9 s (675 k-points) on 4 vCPUs (AMD EPYC).", "PBEsol+U relaxation (8 atoms, 128 k-points, spin-polarised, 6 steps): 9 s on 4 vCPUs (AMD EPYC).", "PBEsol+U single point with band energies, 2 runs (8 atoms, 675 k-points, spin-polarised): 8 s (bands at 6 k-points) and 13 s (bands at 89 k-points) on 4 vCPUs (AMD EPYC).", "PBEsol+U DFPT permittivity and Born charges with their ground state (8 atoms, 128 k-points, 128-point k-mesh for the field's response in a reduced basis, 576-point k-mesh for the sum of the electric susceptibility, spin-polarised): 2.1 min on 4 vCPUs (AMD EPYC).", "phonopy, phonon spectrum and thermal properties from given force constants (4 atoms): 3 s on 4 vCPUs (AMD EPYC).", "phonopy, phonon density of states from given force constants (4 atoms): 2 s on 4 vCPUs (AMD EPYC).", "phonopy, phonon dispersion from given force constants (4 atoms): 2 s on 4 vCPUs (AMD EPYC).", "Together these used 2.1 vCPU-hours."]}}